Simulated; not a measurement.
{"property": "how strain changes a hop's barrier", "host": "4H-SiC", "formula": "SiC", "defect": "an interstitial N", "symbol": "N_i", "method": "Plane-wave PAW DFT, in a supercell of 160 sites with one k-point away from Γ, Gaussian smearing of 0.01 eV and no symmetry, at 0 K and without vibrations, dispersion or spin–orbit coupling. The starts are the lowest form and the highest saddle of the lowest path for long-range travel that a search with elastic bands had found in r²SCAN, without strain and with an older build. r²SCAN relaxed the atoms to 0.005 eV/Å without strain, and to 0.01 at each strain of the series. The saddle, to twice those forces, came from a minimum-mode search that tested its curvature and order once but not its ends, and was mostly followed by relaxations across that mode and our own Newton steps along it. HSE06 and PBEsol each moved the atoms again, without strain. Each method has its own lattice and elastic constants, and its cutoff's middle is 570 eV in r²SCAN, 510 eV in HSE06 and 510 eV in PBEsol. Each relaxed cell was searched for lower electronic states. A strained one starts from the unstrained structure and magnetic order, so another form may come lower under strain. Dipoles come from the stress less the perfect supercell's, averaged over the defect's own symmetry. Charged formation energies have Kumagai and Oba's correction, with r²SCAN's static permittivity and its slope in the strain. Their dipoles take the band edge's own slope, in place of the program's estimated offset. A barrier is a plain difference of energies.", "known_error": "This kind missed its check against measurements. The main methods missed five measured migration volumes, all small, by 93% of their mean size on average. Only one was in a host with a gap, germanium, where r²SCAN has the right sign but over twice the size. No saddle's anisotropy was checked. A migration volume can depend on the supercell's size, mostly in oxides and Ge. In r²SCAN a larger supercell changed 13 of 77 migration volumes by over 10% and 0.5 Å³, with a median of 19% among those. Ten of them were among the 32 in oxides, and two among the five in Ge.", "definitions": "Strain and stress are positive in tension. The conventional cell's a lies along x and its b in the plane of x and y, and tensors are listed as xx, yy, zz, yz, xz and xy. The elastic dipole is minus the formation energy's slope in the strain, with the atoms' chemical potentials fixed. The relaxation volume is that energy's slope in the pressure, where 1 Å³ is 6.24 meV/GPa. It's the crystal's change of volume at a fixed number of sites. An atom's listed neighbours are only its nearest, and may leave out bonds that are over about a tenth longer. A charged defect's values depend on where its electrons go, and have the Fermi level tied to the valence band's top unless they name the conduction band. Where a strain splits either edge, dipoles and slopes take its mean. The barrier is the saddle's energy over the lowest form's, which needn't lie beside it, and leaves out the defect's formation. The migration dipole is the saddle's less the mean over the lowest form's orientations, and a positive migration volume means that pressure raises the barrier. Under biaxial strain the crystal is a film on the named plane with a free face, and under uniaxial stress a bar along the named direction with free sides, both by linear elasticity. Slopes are for the printed orientation under each equivalent plane or direction. The series takes at each sign the one that lowers the energy most, as if the defect could turn, and does so for the form and the saddle separately, so it gives the easiest copy of this hop, which needn't be enough for long-range travel. The barrier's slopes hold only while a strain splits the lowest form's orientations by less than kT.", "notes": ["Another form lay within 0.15 eV of the lowest, and could fall below it under strain.", "This charge needn't be the stable one at a given Fermi level.", "Without strain, one such path runs only within one plane, or any equivalent one, and the search found none as low that spreads further."], "host_crystal": {"space_group": "P6_3mc", "a_b_c_Å": {"r²SCAN": [3.078, 3.078, 10.077], "HSE06": [3.073, 3.073, 10.056], "PBEsol": [3.078, 3.078, 10.075]}, "volume_per_atom_Å3": {"r²SCAN": 10.33, "HSE06": 10.28, "PBEsol": 10.33}, "bulk_modulus_GPa": {"r²SCAN": 227, "HSE06": 232, "PBEsol": 222}, "elastic_constants_in_r²SCAN_GPa": {"C11": 525, "C12": 108, "C13": 51, "C33": 573, "C44": 172, "C66": 208}, "band_gap_eV": {"r²SCAN": 2.61, "HSE06": 3.15, "PBEsol": 2.12}, "gap_under_pressure_meV_per_GPa": {"r²SCAN": 2.3, "HSE06": 2.3, "PBEsol": 1.1}}, "lowest_form": {"charge": -1, "net_spin_μB": 0, "structure_in_r²SCAN": {"point_group_within_0.1_Å": "1", "in_words": "One N lies between the sites, with 1 C at 1.43 Å, 1 Si at 1.63 Å and 1 Si at 1.91 Å. The host's other largest moves are C by 0.45 Å, Si by 0.43 Å, Si by 0.37 Å and C by 0.32 Å.", "nearest_atoms_Å": ["N 0.00 0.00 0.00", "C 0.79 0.56 -1.05", "Si -1.44 -0.75 -0.12", "Si 0.33 0.27 1.86", "C -1.35 -0.69 1.76"]}, "Bader_charges_and_volumes_in_r²SCAN": "N -1.93 e and 11.0 Å³; the perfect host's C -2.89 e and 16.5 Å³; the perfect host's Si +2.89 e and 4.2 Å³", "elastic_dipole_eV": {"r²SCAN": [24.9, 12.7, 8.3, -4.2, -6.4, 10.8], "HSE06": [25.1, 12.8, 8.1, -3.8, -6.6, 10.7], "PBEsol": [23.4, 11.8, 7.8, -3.8, -5.7, 10.0]}, "relaxation_volume_Å3": {"r²SCAN": 10.8, "HSE06": 10.5, "PBEsol": 10.3}, "relaxation_volume_with_the_Fermi_level_at_the_conduction_band_Å3": {"r²SCAN": 10.4, "HSE06": 10.2, "PBEsol": 10.2}}, "saddle": {"charge": -1, "net_spin_μB": 0, "structure_in_r²SCAN": {"point_group_within_0.1_Å": "m", "in_words": "One N lies between the sites, with 2 Si at 1.60 to 1.72 Å and 1 C at 1.78 Å. The host's other largest moves are C by 0.43 Å, Si by 0.39 Å and C by 0.36 Å.", "nearest_atoms_Å": ["N 0.00 0.00 0.00", "Si -1.19 -0.68 -0.84", "Si 0.75 0.44 1.48", "C -1.21 -0.69 1.09", "C 0.96 0.56 -1.70"]}, "Bader_charges_and_volumes_in_r²SCAN": "N -1.76 e and 10.9 Å³", "elastic_dipole_eV": {"r²SCAN": [24.6, 13.2, 14.1, -2.7, -4.6, 9.9], "HSE06": [23.6, 12.8, 14.6, -2.6, -4.4, 9.3], "PBEsol": [22.0, 12.0, 14.1, -2.2, -3.8, 8.6]}, "relaxation_volume_Å3": {"r²SCAN": 12.2, "HSE06": 11.7, "PBEsol": 11.6}, "relaxation_volume_with_the_Fermi_level_at_the_conduction_band_Å3": {"r²SCAN": 11.8, "HSE06": 11.4, "PBEsol": 11.4}}, "hop": {"largest_moves_between_its_ends": "N by (-0.5, -0.3, 1.2) Å", "barrier_eV": {"r²SCAN": 2.47, "HSE06": 2.68, "PBEsol": 2.41}, "migration_dipole_eV": {"r²SCAN": [5.8, -5.6, 5.8, -2.7, -4.6, 9.9], "HSE06": [4.7, -6.1, 6.6, -2.6, -4.4, 9.3], "PBEsol": [4.4, -5.6, 6.4, -2.2, -3.8, 8.6]}, "migration_volume_Å3": {"r²SCAN": 1.4, "HSE06": 1.2, "PBEsol": 1.2}, "slopes_of_the_barrier": {"meV_per_%_of_biaxial_strain": {"(0 0 1)": {"r²SCAN": 8, "HSE06": 28, "PBEsol": 26}}, "meV_per_%_of_strain_under_uniaxial_stress": {"[1 0 0], [1 1 0]": {"r²SCAN": -65, "HSE06": -54, "PBEsol": -50}, "[0 1 0]": {"r²SCAN": 140, "HSE06": 141, "PBEsol": 132}}}, "classical_rates_with_an_assumed_prefactor_of_1e13_per_s": {"at_400_°C": {"log10_of_hops_per_s": {"r²SCAN": -5.5, "HSE06": -7.1, "PBEsol": -5.1}, "factor_at_1_GPa_of_pressure": {"r²SCAN": 0.86, "HSE06": 0.88, "PBEsol": 0.87}, "range_of_the_methods_in_decades": 2.0}, "at_1000_°C": {"log10_of_hops_per_s": {"r²SCAN": 3.2, "HSE06": 2.4, "PBEsol": 3.4}, "factor_at_1_GPa_of_pressure": {"r²SCAN": 0.92, "HSE06": 0.93, "PBEsol": 0.93}, "range_of_the_methods_in_decades": 1.1}}}, "agreement_of_the_methods": "Each of the defect's volumes and slopes has 3 methods. Of the 8 that aren't close to zero, they agree on every sign, and their range is a median 6% of the largest size.", "series_in_r²SCAN": {"hydrostatic_pressure": {"volume_change_%": [-1.5, 0.0, 1.5], "pressure_GPa": [3.51, 0.0, -3.3], "lowest_form": {"mean_distance_from_N_to_its_1_nearest_C_Å": [1.438, 1.432, 1.433]}, "saddle": {"mean_distance_from_N_to_its_2_nearest_Si_Å": [1.656, 1.661, 1.666]}, "barrier_eV": [2.506, 2.472, 2.443]}, "biaxial_strain_on_(0 0 1)": {"strain_%": [-2.0, -1.0, 0.0, 1.0, 2.0], "stress_GPa": [-13.58, -6.51, 0.0, 5.98, 11.45], "volume_change_per_unit_strain": 1.82, "lowest_form": {"mean_distance_from_N_to_its_1_nearest_C_Å": [1.448, 1.446, 1.432, 1.429, 1.429]}, "saddle": {"mean_distance_from_N_to_its_2_nearest_Si_Å": [1.675, 1.658, 1.661, 1.666, 1.672]}, "barrier_eV": [2.397, 2.462, 2.472, 2.467, 2.437]}, "uniaxial_stress_along_[1 0 0]_unless_another_is_named": {"strain_%": [-1.0, 0.0, 1.0], "stress_GPa": [-5.12, 0.0, 4.86], "volume_change_per_unit_strain": 0.73, "lowest_form": {"direction": ["[0 1 0]", null, "[1 1 0]"], "mean_distance_from_N_to_its_1_nearest_C_Å": [1.43, 1.432, 1.43]}, "saddle": {"direction": ["[0 1 0]", null, "[1 0 0]"], "mean_distance_from_N_to_its_2_nearest_Si_Å": [1.662, 1.661, 1.664]}, "barrier_eV": [2.482, 2.472, 2.479]}}, "run_times": ["r²SCAN relaxation and search for lower states of the perfect supercell, in the DFT code (160 atoms): 89 s on 8 vCPUs (AMD EPYC).", "r²SCAN relaxation and search for lower states, in the DFT code (161 atoms): 163 s on 8 vCPUs (AMD EPYC).", "r²SCAN relaxations and searches for lower states under strain of the perfect supercell, in the DFT code, 5 runs (160 atoms): 114 to 222 s each on 8 vCPUs (AMD EPYC).", "r²SCAN relaxations and searches for lower states under strain, in the DFT code (161 atoms): 973 s on 8 vCPUs (AMD EPYC).", "r²SCAN saddle search and search for lower states, in the DFT code (161 atoms): 535 s on 8 vCPUs (AMD EPYC).", "r²SCAN saddle searches and searches for lower states under strain, in the DFT code (161 atoms): 2,109 s on 8 vCPUs (AMD EPYC).", "HSE06 relaxation and search for lower states of the perfect supercell, in the DFT code (160 atoms): 21 s on one H100.", "HSE06 relaxation and search for lower states, in the DFT code (161 atoms): 28 s on one H200.", "HSE06 saddle search and search for lower states, in the DFT code (161 atoms): 56 s on one H200.", "PBEsol relaxation and search for lower states of the perfect supercell, in the DFT code (160 atoms): 37 s on 8 vCPUs (AMD EPYC).", "PBEsol relaxation and search for lower states, in the DFT code (161 atoms): 79 s on 8 vCPUs (AMD EPYC).", "PBEsol saddle search and search for lower states, in the DFT code (161 atoms): 472 s on 8 vCPUs (AMD EPYC)."]}